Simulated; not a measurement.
{"formula": "LaHfF7", "space_group": "P2_1", "property": "effective masses", "method": {"name": "r²SCAN without spin–orbit coupling or phonons, as the bare bands' conductivity masses, averaged over each edge's carriers at 300 K", "program": "The DFT code and BoltzTraP2 26.3.1"}, "notes": ["A carrier's mass is the harmonic mean over directions.", "The distance to the next band is the least at one k-point, among the states within 0.1 eV of the edge.", "A density-of-states mass gives the effective density of states at 300 K, and can lie under the conductivity mass where a band isn't parabolic.", "Values are capped at 50 mₑ. A heavier mass is only rough, and the interpolation's noise can make it far too light.", "Coordinates of k are in the reciprocal axes of the conventional cell.", "The remaining notes are on the crystal's structure and ground state.", "The gap of a halide in r²SCAN is typically 25 to 35% too narrow, by our tests."], "caution": "Some of these results are doubtful; see the notes after them.", "values": {"electron_mass_mₑ": "over 50", "electron_masses_by_direction_mₑ": {"along b": 28, "at 21° from [10−1]": "over 50", "at 4° from [101]": "over 50"}, "electron_density_of_states_mass_mₑ": 29, "effective_density_of_conduction_states_at_300_K_per_cm3": 4e+21, "conduction_bottom_at": "Γ", "distance_to_the_next_conduction_band_eV": 0.0, "hole_mass_mₑ": 23, "hole_masses_by_direction_mₑ": {"along b": 8.0, "at 15° from a": "over 50", "at 15° from the normal to the ab plane": "over 50"}, "hole_density_of_states_mass_mₑ": 17, "effective_density_of_valence_states_at_300_K_per_cm3": 1.7e+21, "valence_top_at": "zone-boundary point k = (0.5, 0, 0)", "distance_to_the_next_valence_band_eV": 0.0}, "structure": {"cell": {"a": 6.344, "b": 5.887, "c": 8.525, "beta": 102.42}, "sites": [["La", "2a", 0.159, 0, 0.1879], ["Hf", "2a", 0.3097, 0.0101, 0.7233], ["F", "2a", 0.0704, 0.7851, 0.7126], ["F", "2a", 0.063, 0.6757, 0.0294], ["F", "2a", 0.1035, 0.2719, 0.7071], ["F", "2a", 0.2638, 0.0006, 0.4841], ["F", "2a", 0.3539, 0.0195, 0.9629], ["F", "2a", 0.4584, 0.7428, 0.2702], ["F", "2a", 0.459, 0.2719, 0.257]], "relaxed_in": "r²SCAN", "starting_structure": "a calculated one from the Materials Project"}, "ground_state": {"method": "r²SCAN", "program": "dft", "energy_above_hull_meV_per_atom": 27, "magnetic_order": "none"}, "notes_on_the_results": {"notes": ["Electrons, whose edge lies at Γ: 28.1 mₑ along b, 76 at 21° from [10−1] and 94 at 4° from [101], with a harmonic mean of 51. Their density-of-states mass, with all bands and valleys, is 29.3 mₑ. At the edge's own wavevector, the next band lies 0.02 eV higher. Among the states within 0.1 eV of the edge, that vertical distance falls to zero.", "Holes, whose edge lies at the zone-boundary point k = (0.5, 0, 0): 8.03 mₑ along b, 180 at 15° from a and 680 at 15° from the normal to the ab plane, with a harmonic mean of 22.8. Their density-of-states mass, with all bands and valleys, is 16.5 mₑ. At the edge's own wavevector, the next band lies 0.15 eV lower. Among the states within 0.1 eV of the edge, that vertical distance falls to zero.", "With spin–orbit coupling the conduction bottom is at a point near k = (0.08, 0, 0.17), so the electrons' masses may differ from these."], "on_the_method": {"known_error": "We have no test on bands as narrow as its electrons' and holes', whose masses depend strongly on the functional, and whose real carriers often hop as small polarons."}}, "run_times": {"this_property": ["r²SCAN single point with band energies, 4 runs (18 atoms, 36 k-points): from 15 s (bands at 56 k-points) to 73 s (bands at 320 k-points) on 16 vCPUs (AMD EPYC), summing to 2.7 min.", "r²SCAN single point with band energies (18 atoms, 36 k-points, bands at 1 k-point): 14 s on 4 vCPUs (AMD EPYC).", "BoltzTraP2, band interpolation and Boltzmann transport (18 atoms, 22 bands, 233 irreducible k-points): 5 s on 4 vCPUs (AMD EPYC).", "Together these used 45 vCPU-minutes."]}}